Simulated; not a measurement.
{"formula": "Nb4SnC2P", "space_group": "P-6m2", "property": "orbital make-up of the electronic states", "method": {"name": "r²SCAN, with Löwdin's projections of the states", "program": "our DFT code", "known_error": "In our tests on 61 crystals, our DFT code and VASP agreed within 0.05 eV on a centre and 1 point on a share nine times in ten, but another choice of orbitals often changes a share by 10 to 60% of itself, and typically moves a centre by 0.1 eV, or by 0.3 for an early metal's d and 0.7 for a metal's p."}, "notes": ["Our DFT code projects the states on free atoms' orbitals, made orthogonal by Löwdin's method, and our own script averages over energy, so counts and shares are approximate.", "A shell's centre is the mean energy of the middle 80% of its filled states, over all its element's atoms, and its marks are the means around their 10% and 90% points. Its count includes its share of the bonds, so a formally empty shell has one too.", "Energies are from the Fermi level, and states are counted down to −17 eV. A shell may have gaps between its marks, so its centre is a mean and needn't be a level. Weight in a distant band can pull a mark far out, and the centre too.", "Densities of states are of both spins, and are converged to about 5%, except beside narrow peaks and in dips. Those at the Fermi level are averaged over about 0.1 eV, so beside a steep edge they take in its tail.", "The rest of the states lies in shells that aren't named, such as most elements' outer s, or in no orbital, as between the atoms. Most metals' empty p shells aren't projected on, so their neighbours' counts and shares take in part of that weight.", "These states are calculated without spin–orbit coupling, which would split Sn 5p.", "The remaining notes are on the crystal's structure and ground state.", "r²SCAN puts grey tin, the reference for Sn, about 0.1 eV per atom too far below white tin, the metal (against the real difference in Mehl et al., arXiv:2010.07168). So a metal's formation energy can be about 0.1 eV too high for each Sn atom, as our fit to measured intermetallics also finds, with a wide scatter. That changes its energy above the hull only where elemental Sn is a competing phase."], "values": {"filled_shells": {"Nb 4d": {"electrons_per_atom": 4.1, "centre_eV": -3.55, "lower_mark_eV": null, "upper_mark_eV": -0.7}, "Sn 5s": {"electrons_per_atom": 1.4, "centre_eV": -7.96, "lower_mark_eV": -10.4, "upper_mark_eV": -3.6}, "Sn 5p": {"electrons_per_atom": 2.7, "centre_eV": -3.62, "lower_mark_eV": null, "upper_mark_eV": -1.3}, "C 2p": {"electrons_per_atom": 3.2, "centre_eV": -4.7, "lower_mark_eV": -6.1, "upper_mark_eV": -3.2}, "P 3p": {"electrons_per_atom": 3.6, "centre_eV": -4.19, "lower_mark_eV": -6.4, "upper_mark_eV": -1.9}}, "states_at_the_fermi_level_per_eV_per_atom": 0.43, "mean_states_per_eV_per_atom_in_ranges_from_the_fermi_level": {"−1.5 to 0 eV": 0.33, "−0.3 to 0 eV": 0.43, "0 to 0.3 eV": 0.4, "0 to 1.5 eV": 0.51}, "shares_at_the_fermi_level_percent": {"Nb 4d": 79, "Sn 5p": 7, "C 2p": 6, "P 3p": 3, "Sn 5s": 1, "the rest": 4}, "states_at_the_fermi_level_per_eV_per_atom_of_its_element": {"Nb 4d": 0.67, "Sn 5s": 0.046, "Sn 5p": 0.24, "C 2p": 0.098, "P 3p": 0.097}}, "structure": {"cell": {"a": 3.281, "c": 12.711}, "sites": [["Nb", "2g", 0, 0, 0.364], ["Nb", "2h", "1/3", "2/3", 0.1834], ["Sn", "1a", 0, 0, 0], ["C", "2i", "2/3", "1/3", 0.2692], ["P", "1d", "1/3", "2/3", 0.5]], "relaxed_in": "r²SCAN", "starting_structure": "a calculated one from the Open Quantum Materials Database"}, "ground_state": {"method": "r²SCAN", "program": "our DFT code", "energy_above_hull_meV_per_atom": 13, "magnetic_order": "none"}, "notes_on_the_results": {"notes": ["Part of Nb 4d lies far down, among the s bands, which pull its lower mark down to −8.5 eV, so that isn't given as a value.", "Part of Sn 5p lies far down, among the s bands, which pull its lower mark down to −7.8 eV, so that isn't given as a value.", "Within 1.5 eV of the Fermi level the density of states, per eV and atom and averaged over about 0.1 eV, is highest (0.74) at the upper end of that range. Within 1.5 eV of the Fermi level it is lowest (0.18) at −1.30 eV."]}, "run_times": {"this_property": ["Our DFT code, r²SCAN single point with density of states (8 atoms, 432 k-points, 3,174-point k-mesh for the density of states): 70 s on 4 vCPUs (AMD EPYC)."]}}